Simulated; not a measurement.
{"formula": "CaAg2Sb2", "space_group": "Cmcm", "property": "Bader charges", "method": {"name": "r²SCAN, with Bader's analysis of the density", "program": "our DFT code", "known_error": "In our tests on over 100 crystals, our DFT code's and VASP's mean charges of an element differed by 0.01 e in the median, and by about 0.3 e at most, in perchlorates, where our DFT code's match a calculation with all the electrons."}, "notes": ["Sites are numbered by element in the order of the structure's list, and are given only where an element's atoms differ by 0.05 e or more.", "A Bader charge is not an oxidation state: in a salt it's usually smaller, and in an alloy it also counts how the atoms share the space.", "Our own script averages the atoms' charges, and gives any maximum of the density on a bond between two like atoms of a non-metal or metalloid to those atoms.", "Electrons between the atoms, as in an electride, count as an atom's unless the density has a maximum there.", "The values leave out spin–orbit coupling."], "values": {"mean_charges_e": {"Ca": 1.41, "Ag": -0.11, "Sb": -0.6}, "charges_of_unlike_sites_e": {"Sb1": -0.63, "Sb2": -0.56}, "mean_basin_volumes_Å3": {"Ca": 14.8, "Ag": 19.6, "Sb": 33.9}}, "structure": {"cell": {"a": 4.451, "b": 24.988, "c": 4.372}, "sites": [["Ca", "4c", 0, 0.1471, 0.25], ["Ag", "4c", 0, 0.5356, 0.25], ["Ag", "4c", 0, 0.9617, 0.25], ["Sb", "4c", 0, 0.3939, 0.25], ["Sb", "4c", 0, 0.7493, 0.25]], "relaxed_in": "r²SCAN", "starting_structure": "a calculated one from the Alexandria database"}, "ground_state": {"method": "r²SCAN", "program": "our DFT code", "energy_above_hull_meV_per_atom": 64, "magnetic_order": "none"}, "run_times": {"this_property": ["Our DFT code, r²SCAN single point with Bader charges (10 atoms, 384 k-points): 40 s on 4 vCPUs (AMD EPYC)."]}}